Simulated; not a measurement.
{"formula": "RbNaNiAs2", "space_group": "Cmcm", "property": "elastic stiffness", "method": {"name": "r²SCAN, from the stresses under strains of about 1% with the atoms relaxed, at 0 K", "program": "dft", "known_error": "In our tests of r²SCAN on semiconductors and insulators without moments, the bulk modulus was typically 6% from the measured one (167 crystals), and the shear modulus 4%, mostly too high (57). The strained cells have tetrahedra with Blöchl's correction."}, "notes": ["The constants are the independent ones, in Voigt's notation, with x along a and y in the plane of a and b.", "The first three moduli are a polycrystal's, as Hill's means of Reuss's and Voigt's bounds, and they give the sound speeds and the Debye temperature. The hydrostatic bulk modulus is a single crystal's, in the limit of zero pressure. The minimum conductivity is Cahill's estimate of what vibrations alone would carry in the same solid fully disordered, at high temperature, and isn't the crystal's.", "An elastically stable crystal can still have unstable vibrations."], "caution": "The crystal's structure or ground state is in some doubt; see the notes after the results.", "values": {"bulk_modulus_GPa": 28.6, "shear_modulus_GPa": 18.3, "young_modulus_GPa": 45.2, "poisson_ratio": 0.24, "elastically_stable": true, "elastic_constants_GPa": {"C11": 51.8, "C12": 13.0, "C13": 12.9, "C22": 53.3, "C23": 25.3, "C33": 51.4, "C44": 25.7, "C55": 21.0, "C66": 13.1}, "density_g_per_cm3": 4.36, "hydrostatic_bulk_modulus_GPa": 28.5, "bulk_modulus_bounds_GPa": [28.5, 28.8], "shear_modulus_bounds_GPa": [17.6, 19.0], "universal_anisotropy_index": 0.4, "bulk_over_shear_modulus": 1.56, "young_moduli_along_x_y_z_GPa": [47.5, 39.9, 38.5], "linear_compressibilities_along_x_y_z_per_TPa": [14.0, 10.1, 10.9], "longitudinal_sound_speed_km_per_s": 3.49, "transverse_sound_speed_km_per_s": 2.05, "mean_sound_speed_km_per_s": 2.27, "debye_temperature_K": 234, "minimum_lattice_thermal_conductivity_W_per_m_K": 0.51}, "structure": {"cell": {"a": 6.769, "b": 12.556, "c": 5.686}, "sites": [["Rb", "4c", 0, 0.3928, 0.25], ["Na", "4c", 0, 0.7982, 0.25], ["Ni", "4a", 0, 0, 0], ["As", "8g", 0.1785, 0.1126, 0.25]], "relaxed_in": "r²SCAN", "starting_structure": "a calculated one, made by putting other elements into a structure from the Materials Project or the Crystallography Open Database and relaxing it with the learned potential PET-OMat"}, "ground_state": {"method": "r²SCAN", "program": "dft", "energy_above_hull_meV_per_atom": 0, "magnetic_order": "none"}, "notes_on_the_results": {"notes": ["The remaining notes are on the crystal's structure and ground state.", "In r²SCAN, a gap as narrow as this crystal's is often half the real one, or less."]}, "run_times": {"this_property": ["r²SCAN relaxation in a fixed cell for the elastic constants, 6 runs (10 atoms, 1,200 k-points, 4 steps): 26 to 54 s each on 16 vCPUs, summing to 3.2 min."]}}